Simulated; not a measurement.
{"material": "amorphous Ti₀.₉Hf₀.₁O₁.₂₂N₀.₅₂ on GaN", "family": "amorphous insulators on GaN and silicon carbide", "design": {"channel": "GaN", "host": "Ti", "guest": "Hf", "share": 0.1, "nitrogen": 0.3}, "what": "one periodic stack of amorphous Ti₀.₉Hf₀.₁O₁.₂₂N₀.₅₂ and GaN(0001), with two interfaces", "formula": "Ga120Hf4Ti37H18N144O55", "method": "Quenched from the melt with the learned potential PET-MAD, and partly relaxed in r²SCAN with the channel's inner planes held. The barriers use this stack's line-up, HSE06 edges for the channel, and dielectric-dependent PBE0 edges for the vibrating glass. The channel is two mirrored halves, whose backs are capped with hydrogen and face each other across a gap.", "check_against_measurements": {"summary": "Barriers for holes were compared with 18 photoemission values from three groups, mostly of simple oxides on GaN. A change of insulator within one group's values was 0.63 eV off, against 1.03 eV for predicting no change, but among the metal oxides alone it was hardly better than predicting no change. Barriers for electrons failed the same check (1.6 eV off, no better than no change), and oxynitrides, the interface's own dipole and the other properties are unchecked.", "properties": {"barrier for holes": {"bar": "missed, with an error in a change of 0.63 eV, where 0.5 was allowed and predicting no change gives 1.03", "least_change_taken_as_resolved": "0.65 eV"}}, "failed": {"barrier for electrons": "an error in a change of 1.63 eV, against a bar of 0.50 and 1.60 for predicting no change"}}, "known_limit": "Against 12 measured cases on GaN and SiC, ten of this method's conduction edges were within about 0.8 eV, as often high as low. MgO's was about 3 eV too low, and that of an oxide of Al and Ti 1.5 eV too high. So a change in the barrier for electrons between insulators was no better than predicting none.", "caveats": ["By our own rule, a cell is partly crystallised if its cations' strongest Bragg peak is over half a perfect crystal's. Glassy ones have 0.15 to 0.4 of it, and some lie between.", "The hybrid's gaps of these glasses can miss those of real films by about 2 eV either way. Silica's is 9.9 eV against a measured 8.9 (Afanas'ev and Stesmans, 2000), and MgO's barriers on GaN are 2.3 eV for holes and 0.1 for electrons, against a measured 1.2 and 2.8 (Supardan and colleagues, 2019)."], "against_photoemission": "This very pair wasn't compared. In the check's TiO₂ on GaN, the insulator's conduction edge over the channel's valence edge is 0.53 eV above one group's measured value, and the barrier for holes is 0.34 eV above one group's measured value. Nitrogen moves the valence edge, and this design may miss by another amount.", "quench_ps": 13.8, "partly_crystallised": false, "strongest_bragg_peak_of_the_cations": 0.37, "barriers_ev": {"electrons": -0.245, "holes": 0.308}, "r2scan_gap_at_one_k_point_ev": 1.718, "largest_force_left_ev_angstrom": 0.116, "structure_from_learned_potential": {"lattice_angstrom": [[9.567, 5.524, 0.0], [-9.567, 5.524, 0.0], [0.0, 0.0, 44.079]], "sites_fractional": [["Ga", 0.9903, 0.4971, 0.636], ["Ga", 0.1593, 0.8328, 0.6347], ["Ga", 0.9942, 0.998, 0.6362], ["Ga", 0.1607, 0.3318, 0.6386], ["Ga", 0.3173, 0.6607, 0.6381], ["Ga", 0.3274, 0.1655, 0.636], ["Ga", 0.4895, 0.498, 0.6377], ["Ga", 0.6581, 0.8313, 0.6372], ["Ga", 0.4967, 0.0013, 0.6384], ["Ga", 0.6602, 0.3345, 0.6352], ["Ga", 0.8261, 0.6699, 0.6347], ["Ga", 0.8273, 0.164, 0.6375], ["N", 0.1549, 0.6636, 0.621], ["N", 0.3323, 0.0014, 0.6215], ["N", 0.1622, 0.1675, 0.6221], ["N", 0.3245, 0.4989, 0.6225], ["N", 0.4895, 0.83, 0.6237], ["N", 0.4934, 0.334, 0.6221], ["N", 0.654, 0.6639, 0.622], ["N", 0.8255, 0.997, 0.6221], ["N", 0.6629, 0.1669, 0.6226], ["N", 0.8264, 0.5015, 0.6218], ["N", 0.9937, 0.8335, 0.6204], ["N", 0.9938, 0.3305, 0.6226], ["Ga", 0.1655, 0.6661, 0.5774], ["Ga", 0.334, 0.0006, 0.5776], ["Ga", 0.1662, 0.1672, 0.5779], ["Ga", 0.332, 0.4998, 0.5783], ["Ga", 0.4982, 0.8327, 0.5787], ["Ga", 0.4989, 0.3337, 0.5777], ["Ga", 0.6642, 0.6662, 0.5778], ["Ga", 0.8324, 0.9995, 0.5779], ["Ga", 0.6663, 0.1661, 0.578], ["Ga", 0.8331, 0.5005, 0.5775], ["Ga", 0.9996, 0.8337, 0.577], ["Ga", 0.9997, 0.3327, 0.5782], ["N", 0.0, 0.5, 0.5631], ["N", 0.1667, 0.8333, 0.5631], ["N", 0.0, 0.0, 0.5631], ["N", 0.1667, 0.3333, 0.5631], ["N", 0.3333, 0.6667, 0.5631], ["N", 0.3333, 0.1667, 0.5631], ["N", 0.5, 0.5, 0.5631], ["N", 0.6667, 0.8333, 0.5631], ["N", 0.5, 0.0, 0.5631], ["N", 0.6667, 0.3333, 0.5631], ["N", 0.8333, 0.6667, 0.5631], ["N", 0.8333, 0.1667, 0.5631], ["Ga", 0.0, 0.5, 0.5187], ["Ga", 0.1667, 0.8333, 0.5187], ["Ga", 0.0, 0.0, 0.5187], ["Ga", 0.1667, 0.3333, 0.5187], ["Ga", 0.3333, 0.6667, 0.5187], ["Ga", 0.3333, 0.1667, 0.5187], ["Ga", 0.5, 0.5, 0.5187], ["Ga", 0.6667, 0.8333, 0.5187], ["Ga", 0.5, 0.0, 0.5187], ["Ga", 0.6667, 0.3333, 0.5187], ["Ga", 0.8333, 0.6667, 0.5187], ["Ga", 0.8333, 0.1667, 0.5187], ["N", 0.1667, 0.6667, 0.5042], ["N", 0.3333, 1.0, 0.5042], ["N", 0.1667, 0.1667, 0.5042], ["N", 0.3333, 0.5, 0.5042], ["N", 0.5, 0.8333, 0.5042], ["N", 0.5, 0.3333, 0.5042], ["N", 0.6667, 0.6667, 0.5042], ["N", 0.8333, 1.0, 0.5042], ["N", 0.6667, 0.1667, 0.5042], ["N", 0.8333, 0.5, 0.5042], ["N", 0.0, 0.8333, 0.5042], ["N", 1.0, 0.3333, 0.5042], ["Ga", 0.1667, 0.6667, 0.4598], ["Ga", 0.3333, 1.0, 0.4598], ["Ga", 0.1667, 0.1667, 0.4598], ["Ga", 0.3333, 0.5, 0.4598], ["Ga", 0.5, 0.8333, 0.4598], ["Ga", 0.5, 0.3333, 0.4598], ["Ga", 0.6667, 0.6667, 0.4598], ["Ga", 0.8333, 1.0, 0.4598], ["Ga", 0.6667, 0.1667, 0.4598], ["Ga", 0.8333, 0.5, 0.4598], ["Ga", 0.0, 0.8333, 0.4598], ["Ga", 1.0, 0.3333, 0.4598], ["N", 0.0, 0.5, 0.4452], ["N", 0.1667, 0.8333, 0.4452], ["N", 0.0, 0.0, 0.4452], ["N", 0.1667, 0.3333, 0.4452], ["N", 0.3333, 0.6667, 0.4452], ["N", 0.3333, 0.1667, 0.4452], ["N", 0.5, 0.5, 0.4452], ["N", 0.6667, 0.8333, 0.4452], ["N", 0.5, 0.0, 0.4452], ["N", 0.6667, 0.3333, 0.4452], ["N", 0.8333, 0.6667, 0.4452], ["N", 0.8333, 0.1667, 0.4452], ["Ga", 0.0, 0.5, 0.4008], ["Ga", 0.1667, 0.8333, 0.4008], ["Ga", 0.0, 0.0, 0.4008], ["Ga", 0.1667, 0.3333, 0.4008], ["Ga", 0.3333, 0.6667, 0.4008], ["Ga", 0.3333, 0.1667, 0.4008], ["Ga", 0.5, 0.5, 0.4008], ["Ga", 0.6667, 0.8333, 0.4008], ["Ga", 0.5, 0.0, 0.4008], ["Ga", 0.6667, 0.3333, 0.4008], ["Ga", 0.8333, 0.6667, 0.4008], ["Ga", 0.8333, 0.1667, 0.4008], ["N", 0.1667, 0.6667, 0.3863], ["N", 0.3333, 1.0, 0.3863], ["N", 0.1667, 0.1667, 0.3863], ["N", 0.3333, 0.5, 0.3863], ["N", 0.5, 0.8333, 0.3863], ["N", 0.5, 0.3333, 0.3863], ["N", 0.6667, 0.6667, 0.3863], ["N", 0.8333, 1.0, 0.3863], ["N", 0.6667, 0.1667, 0.3863], ["N", 0.8333, 0.5, 0.3863], ["N", 0.0, 0.8333, 0.3863], ["N", 1.0, 0.3333, 0.3863], ["H", 0.3333, 1.0, 0.3632], ["H", 0.1667, 0.1667, 0.3632], ["H", 0.3333, 0.5, 0.3632], ["H", 0.5, 0.8333, 0.3632], ["H", 0.6667, 0.6667, 0.3632], ["H", 0.6667, 0.1667, 0.3632], ["H", 0.8333, 0.5, 0.3632], ["H", 0.0, 0.8333, 0.3632], ["H", 1.0, 0.3333, 0.3632], ["Ga", 0.0026, 0.5003, 0.0009], ["Ga", 0.1721, 0.8363, 0.9981], ["Ga", 0.0041, 0.0028, 0.0002], ["Ga", 0.1706, 0.3364, 0.9989], ["Ga", 0.3367, 0.6672, 0.0008], ["Ga", 0.3339, 0.1673, 0.0013], ["Ga", 0.5045, 0.5039, 0.9991], ["Ga", 0.6718, 0.8372, 0.9986], ["Ga", 0.5009, 0.0019, 0.0002], ["Ga", 0.6681, 0.3353, 0.0003], ["Ga", 0.8358, 0.6704, 0.9996], ["Ga", 0.8353, 0.1669, 0.0006], ["N", 0.1699, 0.6693, 0.0138], ["N", 0.3344, 0.0019, 0.015], ["N", 0.1683, 0.1696, 0.0144], ["N", 0.3366, 0.5005, 0.0146], ["N", 0.5044, 0.8351, 0.0146], ["N", 0.5006, 0.3358, 0.0148], ["N", 0.6695, 0.6699, 0.0142], ["N", 0.8365, 0.0009, 0.0145], ["N", 0.6691, 0.1686, 0.0141], ["N", 0.8353, 0.5033, 0.0138], ["N", 0.0037, 0.8349, 0.0141], ["N", 0.0028, 0.3326, 0.0152], ["Ga", 0.1674, 0.6676, 0.0585], ["Ga", 0.3332, 0.9998, 0.059], ["Ga", 0.1667, 0.1673, 0.0588], ["Ga", 0.3337, 0.4997, 0.0587], ["Ga", 0.5011, 0.8336, 0.0587], ["Ga", 0.5, 0.334, 0.0589], ["Ga", 0.667, 0.6672, 0.0585], ["Ga", 0.8336, 0.9997, 0.0588], ["Ga", 0.667, 0.1668, 0.0587], ["Ga", 0.8335, 0.5007, 0.0586], ["Ga", 0.0008, 0.8335, 0.0584], ["Ga", 0.0007, 0.3329, 0.059], ["N", 0.0, 0.5, 0.0734], ["N", 0.1667, 0.8333, 0.0734], ["N", 0.0, 0.0, 0.0734], ["N", 0.1667, 0.3333, 0.0734], ["N", 0.3333, 0.6667, 0.0734], ["N", 0.3333, 0.1667, 0.0734], ["N", 0.5, 0.5, 0.0734], ["N", 0.6667, 0.8333, 0.0734], ["N", 0.5, 0.0, 0.0734], ["N", 0.6667, 0.3333, 0.0734], ["N", 0.8333, 0.6667, 0.0734], ["N", 0.8333, 0.1667, 0.0734], ["Ga", 0.0, 0.5, 0.1178], ["Ga", 0.1667, 0.8333, 0.1178], ["Ga", 0.0, 0.0, 0.1178], ["Ga", 0.1667, 0.3333, 0.1178], ["Ga", 0.3333, 0.6667, 0.1178], ["Ga", 0.3333, 0.1667, 0.1178], ["Ga", 0.5, 0.5, 0.1178], ["Ga", 0.6667, 0.8333, 0.1178], ["Ga", 0.5, 0.0, 0.1178], ["Ga", 0.6667, 0.3333, 0.1178], ["Ga", 0.8333, 0.6667, 0.1178], ["Ga", 0.8333, 0.1667, 0.1178], ["N", 0.1667, 0.6667, 0.1324], ["N", 0.3333, 1.0, 0.1324], ["N", 0.1667, 0.1667, 0.1324], ["N", 0.3333, 0.5, 0.1324], ["N", 0.5, 0.8333, 0.1324], ["N", 0.5, 0.3333, 0.1324], ["N", 0.6667, 0.6667, 0.1324], ["N", 0.8333, 1.0, 0.1324], ["N", 0.6667, 0.1667, 0.1324], ["N", 0.8333, 0.5, 0.1324], ["N", 0.0, 0.8333, 0.1324], ["N", 1.0, 0.3333, 0.1324], ["Ga", 0.1667, 0.6667, 0.1768], ["Ga", 0.3333, 1.0, 0.1768], ["Ga", 0.1667, 0.1667, 0.1768], ["Ga", 0.3333, 0.5, 0.1768], ["Ga", 0.5, 0.8333, 0.1768], ["Ga", 0.5, 0.3333, 0.1768], ["Ga", 0.6667, 0.6667, 0.1768], ["Ga", 0.8333, 1.0, 0.1768], ["Ga", 0.6667, 0.1667, 0.1768], ["Ga", 0.8333, 0.5, 0.1768], ["Ga", 0.0, 0.8333, 0.1768], ["Ga", 1.0, 0.3333, 0.1768], ["N", 0.0, 0.5, 0.1913], ["N", 0.1667, 0.8333, 0.1913], ["N", 0.0, 0.0, 0.1913], ["N", 0.1667, 0.3333, 0.1913], ["N", 0.3333, 0.6667, 0.1913], ["N", 0.3333, 0.1667, 0.1913], ["N", 0.5, 0.5, 0.1913], ["N", 0.6667, 0.8333, 0.1913], ["N", 0.5, 0.0, 0.1913], ["N", 0.6667, 0.3333, 0.1913], ["N", 0.8333, 0.6667, 0.1913], ["N", 0.8333, 0.1667, 0.1913], ["Ga", 0.0, 0.5, 0.2357], ["Ga", 0.1667, 0.8333, 0.2357], ["Ga", 0.0, 0.0, 0.2357], ["Ga", 0.1667, 0.3333, 0.2357], ["Ga", 0.3333, 0.6667, 0.2357], ["Ga", 0.3333, 0.1667, 0.2357], ["Ga", 0.5, 0.5, 0.2357], ["Ga", 0.6667, 0.8333, 0.2357], ["Ga", 0.5, 0.0, 0.2357], ["Ga", 0.6667, 0.3333, 0.2357], ["Ga", 0.8333, 0.6667, 0.2357], ["Ga", 0.8333, 0.1667, 0.2357], ["N", 0.1667, 0.6667, 0.2502], ["N", 0.3333, 1.0, 0.2502], ["N", 0.1667, 0.1667, 0.2502], ["N", 0.3333, 0.5, 0.2502], ["N", 0.5, 0.8333, 0.2502], ["N", 0.5, 0.3333, 0.2502], ["N", 0.6667, 0.6667, 0.2502], ["N", 0.8333, 1.0, 0.2502], ["N", 0.6667, 0.1667, 0.2502], ["N", 0.8333, 0.5, 0.2502], ["N", 0.0, 0.8333, 0.2502], ["N", 1.0, 0.3333, 0.2502], ["H", 0.3333, 1.0, 0.2733], ["H", 0.1667, 0.1667, 0.2733], ["H", 0.3333, 0.5, 0.2733], ["H", 0.5, 0.8333, 0.2733], ["H", 0.6667, 0.6667, 0.2733], ["H", 0.6667, 0.1667, 0.2733], ["H", 0.8333, 0.5, 0.2733], ["H", 0.0, 0.8333, 0.2733], ["H", 1.0, 0.3333, 0.2733], ["N", 0.1754, 0.8647, 0.6763], ["Ti", 0.8138, 0.8077, 0.7041], ["N", 0.6825, 0.1194, 0.8144], ["O", 0.0088, 0.1701, 0.9144], ["O", 0.1736, 0.2004, 0.8706], ["O", 0.7427, 0.4296, 0.8502], ["O", 0.4637, 0.4619, 0.7838], ["O", 0.8055, 0.695, 0.6749], ["N", 0.2819, 0.5059, 0.731], ["O", 0.9505, 0.4567, 0.678], ["O", 0.2095, 0.3726, 0.8339], ["N", 0.5211, 0.5129, 0.9549], ["N", 0.3309, 0.0174, 0.7262], ["Ti", 0.4925, 0.3191, 0.9391], ["O", 0.7014, 0.2019, 0.8672], ["Ti", 0.9941, 0.327, 0.9401], ["O", 0.4237, 0.3056, 0.7332], ["O", 0.8249, 0.9822, 0.7216], ["Ti", 0.8222, 0.3276, 0.8345], ["O", 0.8933, 0.6651, 0.7753], ["N", 0.1779, 0.3469, 0.9547], ["Ti", 0.3364, 0.4924, 0.9322], ["O", 0.4713, 0.3439, 0.8576], ["O", 0.8513, 0.163, 0.958], ["Ti", 0.3227, 0.3774, 0.7069], ["Ti", 0.325, 0.6617, 0.7553], ["Ti", 0.1481, 0.986, 0.6991], ["O", 0.8992, 0.9315, 0.7788], ["O", 0.2375, 0.7079, 0.8537], ["N", 0.2535, 0.4976, 0.8917], ["O", 0.2471, 0.2042, 0.7915], ["Ti", 0.5849, 0.7534, 0.8213], ["Ti", 0.467, 0.9919, 0.8196], ["O", 0.9893, 0.8204, 0.7221], ["Hf", 0.6794, 0.5743, 0.7656], ["O", 0.9968, 0.4661, 0.9604], ["O", 0.126, 0.9341, 0.7776], ["Ti", 0.6457, 0.9597, 0.7087], ["O", 0.9902, 0.275, 0.733], ["Ti", 0.7953, 0.3945, 0.7051], ["N", 0.192, 0.5363, 0.7884], ["Ti", 0.4248, 0.2731, 0.7734], ["O", 0.9351, 0.2028, 0.8521], ["Ti", 0.0153, 0.844, 0.9383], ["O", 0.5179, 0.6843, 0.9104], ["O", 0.6994, 0.0461, 0.7579], ["Ti", 0.0663, 0.3933, 0.8717], ["Ti", 0.1393, 0.6507, 0.821], ["N", 0.1724, 0.8543, 0.955], ["Ti", 0.8122, 0.0396, 0.7885], ["O", 0.0265, 0.9822, 0.8356], ["Ti", 0.8222, 0.5956, 0.8749], ["O", 0.4484, 0.4741, 0.6794], ["O", 0.8413, 0.7038, 0.9569], ["Ti", 0.2806, 0.9305, 0.7664], ["O", 0.6931, 0.56, 0.9027], ["O", 0.1291, 0.1324, 0.7303], ["O", 0.9883, 0.7283, 0.8952], ["O", 0.3158, 0.8352, 0.7997], ["Hf", 0.3172, 0.8346, 0.7014], ["O", 0.36, 0.6602, 0.9586], ["O", 0.4822, 0.183, 0.9084], ["O", 0.3316, 0.1665, 0.6791], ["Ti", 0.9966, 0.8922, 0.878], ["Ti", 0.7083, 0.0336, 0.8564], ["N", 0.2029, 0.7427, 0.7433], ["Ti", 0.0867, 0.084, 0.7693], ["O", 0.9944, 0.4944, 0.7347], ["O", 0.638, 0.3336, 0.9592], ["N", 0.2529, 0.6409, 0.6793], ["O", 0.7144, 0.6961, 0.8028], ["O", 0.8407, 0.7409, 0.852], ["Ti", 0.335, 0.3807, 0.87], ["N", 0.8715, 0.8767, 0.9063], ["O", 0.8642, 0.3543, 0.7882], ["Ti", 0.9887, 0.6686, 0.7412], ["O", 0.0348, 0.7355, 0.822], ["Ti", 0.1707, 0.1763, 0.9254], ["O", 0.6599, 0.23, 0.7263], ["N", 0.5081, 0.0111, 0.6829], ["N", 0.1493, 0.329, 0.6826], ["O", 0.6596, 0.8429, 0.6804], ["Ti", 0.0233, 0.3737, 0.7681], ["Hf", 0.3936, 0.7117, 0.8769], ["Ti", 0.6649, 0.6734, 0.9336], ["O", 0.7677, 0.94, 0.8265], ["N", 0.6826, 0.8487, 0.9545], ["Ti", 0.9202, 0.8053, 0.8098], ["O", 0.6275, 0.3714, 0.7771], ["Ti", 0.071, 0.1728, 0.8342], ["O", 0.8238, 0.145, 0.6802], ["Ti", 0.3442, 0.5039, 0.8062], ["O", 0.6858, 0.6972, 0.7328], ["N", 0.4477, 0.1004, 0.7836], ["Ti", 0.4761, 0.1543, 0.7022], ["Ti", 0.9715, 0.143, 0.7013], ["O", 0.4794, 0.8283, 0.7281], ["O", 0.7932, 0.5323, 0.7265], ["N", 0.9986, 0.1917, 0.7904], ["Ti", 0.5427, 0.2325, 0.8697], ["O", 0.1524, 0.9986, 0.9083], ["N", 0.0034, 0.0069, 0.6789], ["Ti", 0.4929, 0.8299, 0.9397], ["O", 0.4694, 0.7007, 0.7878], ["O", 0.4228, 0.0747, 0.8492], ["Hf", 0.6608, 0.202, 0.7728], ["O", 0.6506, 0.3354, 0.6775], ["Ti", 0.3455, 0.9697, 0.9304], ["Ti", 0.8294, 0.0007, 0.9282], ["O", 0.9576, 0.3796, 0.9024], ["N", 0.3833, 0.8477, 0.9082], ["O", 0.0173, 0.0074, 0.9572], ["N", 0.349, 0.3398, 0.9124], ["N", 0.4751, 0.9755, 0.9581], ["O", 0.3331, 0.1773, 0.9579], ["N", 0.4526, 0.5943, 0.8422], ["Ti", 0.1288, 0.4844, 0.7011], ["N", 0.0065, 0.4709, 0.8416], ["O", 0.714, 0.9986, 0.8983], ["N", 0.53, 0.8766, 0.8456]]}, "structure_after_r2scan": {"lattice_angstrom": [[9.567, 5.524, 0.0], [-9.567, 5.524, 0.0], [0.0, 0.0, 44.079]], "sites_fractional": [["Ga", 0.9923, 0.4957, 0.6363], ["Ga", 0.162, 0.8325, 0.6348], ["Ga", 0.9962, 0.9968, 0.6371], ["Ga", 0.1627, 0.3304, 0.6383], ["Ga", 0.3193, 0.6594, 0.6382], ["Ga", 0.3301, 0.1647, 0.6363], ["Ga", 0.4912, 0.4966, 0.6377], ["Ga", 0.6615, 0.8313, 0.6378], ["Ga", 0.5, 0.0013, 0.6387], ["Ga", 0.6624, 0.3341, 0.635], ["Ga", 0.8284, 0.6689, 0.6352], ["Ga", 0.83, 0.1631, 0.6375], ["N", 0.1569, 0.6626, 0.6212], ["N", 0.3354, 0.0014, 0.6217], ["N", 0.1639, 0.1654, 0.6224], ["N", 0.3266, 0.4979, 0.6225], ["N", 0.4927, 0.8295, 0.6242], ["N", 0.4953, 0.3331, 0.6221], ["N", 0.6567, 0.6636, 0.6226], ["N", 0.8281, 0.9963, 0.6223], ["N", 0.6657, 0.1668, 0.6227], ["N", 0.8289, 0.5012, 0.622], ["N", 0.9956, 0.8329, 0.6208], ["N", 0.9959, 0.3299, 0.6225], ["Ga", 0.1656, 0.6661, 0.5775], ["Ga", 0.3345, 0.0007, 0.5777], ["Ga", 0.1663, 0.1668, 0.5781], ["Ga", 0.3322, 0.4997, 0.5782], ["Ga", 0.4988, 0.8327, 0.5788], ["Ga", 0.499, 0.3335, 0.5777], ["Ga", 0.6647, 0.6663, 0.578], ["Ga", 0.8328, 0.9994, 0.5781], ["Ga", 0.6666, 0.166, 0.578], ["Ga", 0.8335, 0.5006, 0.5775], ["Ga", 0.9997, 0.8338, 0.5772], ["Ga", 0.9998, 0.3326, 0.5781], ["N", 0.0, 0.5, 0.5631], ["N", 0.1667, 0.8333, 0.5631], ["N", 0.0, 0.0, 0.5631], ["N", 0.1667, 0.3333, 0.5631], ["N", 0.3333, 0.6667, 0.5631], ["N", 0.3333, 0.1667, 0.5631], ["N", 0.5, 0.5, 0.5631], ["N", 0.6667, 0.8333, 0.5631], ["N", 0.5, 0.0, 0.5631], ["N", 0.6667, 0.3333, 0.5631], ["N", 0.8333, 0.6667, 0.5631], ["N", 0.8333, 0.1667, 0.5631], ["Ga", 0.0, 0.5, 0.5187], ["Ga", 0.1667, 0.8333, 0.5187], ["Ga", 0.0, 0.0, 0.5187], ["Ga", 0.1667, 0.3333, 0.5187], ["Ga", 0.3333, 0.6667, 0.5187], ["Ga", 0.3333, 0.1667, 0.5187], ["Ga", 0.5, 0.5, 0.5187], ["Ga", 0.6667, 0.8333, 0.5187], ["Ga", 0.5, 0.0, 0.5187], ["Ga", 0.6667, 0.3333, 0.5187], ["Ga", 0.8333, 0.6667, 0.5187], ["Ga", 0.8333, 0.1667, 0.5187], ["N", 0.1667, 0.6667, 0.5042], ["N", 0.3333, 1.0, 0.5042], ["N", 0.1667, 0.1667, 0.5042], ["N", 0.3333, 0.5, 0.5042], ["N", 0.5, 0.8333, 0.5042], ["N", 0.5, 0.3333, 0.5042], ["N", 0.6667, 0.6667, 0.5042], ["N", 0.8333, 1.0, 0.5042], ["N", 0.6667, 0.1667, 0.5042], ["N", 0.8333, 0.5, 0.5042], ["N", 0.0, 0.8333, 0.5042], ["N", 1.0, 0.3333, 0.5042], ["Ga", 0.1667, 0.6667, 0.4598], ["Ga", 0.3333, 1.0, 0.4598], ["Ga", 0.1667, 0.1667, 0.4598], ["Ga", 0.3333, 0.5, 0.4598], ["Ga", 0.5, 0.8333, 0.4598], ["Ga", 0.5, 0.3333, 0.4598], ["Ga", 0.6667, 0.6667, 0.4598], ["Ga", 0.8333, 1.0, 0.4598], ["Ga", 0.6667, 0.1667, 0.4598], ["Ga", 0.8333, 0.5, 0.4598], ["Ga", 0.0, 0.8333, 0.4598], ["Ga", 1.0, 0.3333, 0.4598], ["N", 0.0, 0.5, 0.4452], ["N", 0.1667, 0.8333, 0.4452], ["N", 0.0, 0.0, 0.4452], ["N", 0.1667, 0.3333, 0.4452], ["N", 0.3333, 0.6667, 0.4452], ["N", 0.3333, 0.1667, 0.4452], ["N", 0.5, 0.5, 0.4452], ["N", 0.6667, 0.8333, 0.4452], ["N", 0.5, 0.0, 0.4452], ["N", 0.6667, 0.3333, 0.4452], ["N", 0.8333, 0.6667, 0.4452], ["N", 0.8333, 0.1667, 0.4452], ["Ga", 0.0, 0.5, 0.4008], ["Ga", 0.1667, 0.8333, 0.4008], ["Ga", 0.0, 0.0, 0.4008], ["Ga", 0.1667, 0.3333, 0.4008], ["Ga", 0.3333, 0.6667, 0.4008], ["Ga", 0.3333, 0.1667, 0.4008], ["Ga", 0.5, 0.5, 0.4008], ["Ga", 0.6667, 0.8333, 0.4008], ["Ga", 0.5, 0.0, 0.4008], ["Ga", 0.6667, 0.3333, 0.4008], ["Ga", 0.8333, 0.6667, 0.4008], ["Ga", 0.8333, 0.1667, 0.4008], ["N", 0.1667, 0.6667, 0.3863], ["N", 0.3333, 1.0, 0.3863], ["N", 0.1667, 0.1667, 0.3863], ["N", 0.3333, 0.5, 0.3863], ["N", 0.5, 0.8333, 0.3863], ["N", 0.5, 0.3333, 0.3863], ["N", 0.6667, 0.6667, 0.3863], ["N", 0.8333, 1.0, 0.3863], ["N", 0.6667, 0.1667, 0.3863], ["N", 0.8333, 0.5, 0.3863], ["N", 0.0, 0.8333, 0.3863], ["N", 1.0, 0.3333, 0.3863], ["H", 0.3333, 1.0, 0.3632], ["H", 0.1667, 0.1667, 0.3632], ["H", 0.3333, 0.5, 0.3632], ["H", 0.5, 0.8333, 0.3632], ["H", 0.6667, 0.6667, 0.3632], ["H", 0.6667, 0.1667, 0.3632], ["H", 0.8333, 0.5, 0.3632], ["H", 0.0, 0.8333, 0.3632], ["H", 1.0, 0.3333, 0.3632], ["Ga", 0.0042, 0.4993, 1.0], ["Ga", 0.1739, 0.8353, 0.9981], ["Ga", 0.0069, 0.0025, 0.0003], ["Ga", 0.1721, 0.3369, 0.9991], ["Ga", 0.3393, 0.6661, 0.0005], ["Ga", 0.3367, 0.1672, 0.0027], ["Ga", 0.5067, 0.5032, 0.9992], ["Ga", 0.6758, 0.8388, 0.9982], ["Ga", 0.5023, 0.0011, 0.9996], ["Ga", 0.6708, 0.3356, 0.0004], ["Ga", 0.8392, 0.6716, 0.9994], ["Ga", 0.8386, 0.1679, 0.9989], ["N", 0.1719, 0.6676, 0.0135], ["N", 0.3366, 0.0005, 0.0151], ["N", 0.1704, 0.17, 0.0147], ["N", 0.3391, 0.5002, 0.0146], ["N", 0.5066, 0.835, 0.0142], ["N", 0.504, 0.3363, 0.0153], ["N", 0.6722, 0.6705, 0.0139], ["N", 0.84, 0.0029, 0.0141], ["N", 0.6717, 0.1679, 0.0135], ["N", 0.8384, 0.504, 0.0136], ["N", 0.0066, 0.8354, 0.0142], ["N", 0.004, 0.3327, 0.0148], ["Ga", 0.1674, 0.6671, 0.0583], ["Ga", 0.3335, 0.9993, 0.0591], ["Ga", 0.1666, 0.1674, 0.059], ["Ga", 0.334, 0.4997, 0.0588], ["Ga", 0.5013, 0.8336, 0.0585], ["Ga", 0.5006, 0.3344, 0.0592], ["Ga", 0.6672, 0.6674, 0.0584], ["Ga", 0.8338, 0.0003, 0.0585], ["Ga", 0.6674, 0.1665, 0.0584], ["Ga", 0.8342, 0.501, 0.0585], ["Ga", 0.0011, 0.8336, 0.0585], ["Ga", 0.0005, 0.3328, 0.0587], ["N", 0.0, 0.5, 0.0734], ["N", 0.1667, 0.8333, 0.0734], ["N", 0.0, 0.0, 0.0734], ["N", 0.1667, 0.3333, 0.0734], ["N", 0.3333, 0.6667, 0.0734], ["N", 0.3333, 0.1667, 0.0734], ["N", 0.5, 0.5, 0.0734], ["N", 0.6667, 0.8333, 0.0734], ["N", 0.5, 0.0, 0.0734], ["N", 0.6667, 0.3333, 0.0734], ["N", 0.8333, 0.6667, 0.0734], ["N", 0.8333, 0.1667, 0.0734], ["Ga", 0.0, 0.5, 0.1178], ["Ga", 0.1667, 0.8333, 0.1178], ["Ga", 0.0, 0.0, 0.1178], ["Ga", 0.1667, 0.3333, 0.1178], ["Ga", 0.3333, 0.6667, 0.1178], ["Ga", 0.3333, 0.1667, 0.1178], ["Ga", 0.5, 0.5, 0.1178], ["Ga", 0.6667, 0.8333, 0.1178], ["Ga", 0.5, 0.0, 0.1178], ["Ga", 0.6667, 0.3333, 0.1178], ["Ga", 0.8333, 0.6667, 0.1178], ["Ga", 0.8333, 0.1667, 0.1178], ["N", 0.1667, 0.6667, 0.1324], ["N", 0.3333, 1.0, 0.1324], ["N", 0.1667, 0.1667, 0.1324], ["N", 0.3333, 0.5, 0.1324], ["N", 0.5, 0.8333, 0.1324], ["N", 0.5, 0.3333, 0.1324], ["N", 0.6667, 0.6667, 0.1324], ["N", 0.8333, 1.0, 0.1324], ["N", 0.6667, 0.1667, 0.1324], ["N", 0.8333, 0.5, 0.1324], ["N", 0.0, 0.8333, 0.1324], ["N", 1.0, 0.3333, 0.1324], ["Ga", 0.1667, 0.6667, 0.1768], ["Ga", 0.3333, 1.0, 0.1768], ["Ga", 0.1667, 0.1667, 0.1768], ["Ga", 0.3333, 0.5, 0.1768], ["Ga", 0.5, 0.8333, 0.1768], ["Ga", 0.5, 0.3333, 0.1768], ["Ga", 0.6667, 0.6667, 0.1768], ["Ga", 0.8333, 1.0, 0.1768], ["Ga", 0.6667, 0.1667, 0.1768], ["Ga", 0.8333, 0.5, 0.1768], ["Ga", 0.0, 0.8333, 0.1768], ["Ga", 1.0, 0.3333, 0.1768], ["N", 0.0, 0.5, 0.1913], ["N", 0.1667, 0.8333, 0.1913], ["N", 0.0, 0.0, 0.1913], ["N", 0.1667, 0.3333, 0.1913], ["N", 0.3333, 0.6667, 0.1913], ["N", 0.3333, 0.1667, 0.1913], ["N", 0.5, 0.5, 0.1913], ["N", 0.6667, 0.8333, 0.1913], ["N", 0.5, 0.0, 0.1913], ["N", 0.6667, 0.3333, 0.1913], ["N", 0.8333, 0.6667, 0.1913], ["N", 0.8333, 0.1667, 0.1913], ["Ga", 0.0, 0.5, 0.2357], ["Ga", 0.1667, 0.8333, 0.2357], ["Ga", 0.0, 0.0, 0.2357], ["Ga", 0.1667, 0.3333, 0.2357], ["Ga", 0.3333, 0.6667, 0.2357], ["Ga", 0.3333, 0.1667, 0.2357], ["Ga", 0.5, 0.5, 0.2357], ["Ga", 0.6667, 0.8333, 0.2357], ["Ga", 0.5, 0.0, 0.2357], ["Ga", 0.6667, 0.3333, 0.2357], ["Ga", 0.8333, 0.6667, 0.2357], ["Ga", 0.8333, 0.1667, 0.2357], ["N", 0.1667, 0.6667, 0.2502], ["N", 0.3333, 1.0, 0.2502], ["N", 0.1667, 0.1667, 0.2502], ["N", 0.3333, 0.5, 0.2502], ["N", 0.5, 0.8333, 0.2502], ["N", 0.5, 0.3333, 0.2502], ["N", 0.6667, 0.6667, 0.2502], ["N", 0.8333, 1.0, 0.2502], ["N", 0.6667, 0.1667, 0.2502], ["N", 0.8333, 0.5, 0.2502], ["N", 0.0, 0.8333, 0.2502], ["N", 1.0, 0.3333, 0.2502], ["H", 0.3333, 1.0, 0.2733], ["H", 0.1667, 0.1667, 0.2733], ["H", 0.3333, 0.5, 0.2733], ["H", 0.5, 0.8333, 0.2733], ["H", 0.6667, 0.6667, 0.2733], ["H", 0.6667, 0.1667, 0.2733], ["H", 0.8333, 0.5, 0.2733], ["H", 0.0, 0.8333, 0.2733], ["H", 1.0, 0.3333, 0.2733], ["N", 0.1814, 0.8625, 0.6764], ["Ti", 0.8258, 0.8104, 0.7042], ["N", 0.667, 0.1398, 0.8191], ["O", 0.0182, 0.1717, 0.9143], ["O", 0.1681, 0.1698, 0.8669], ["O", 0.7517, 0.4296, 0.8544], ["O", 0.4827, 0.4706, 0.7835], ["O", 0.8144, 0.6929, 0.6758], ["N", 0.2828, 0.4929, 0.7305], ["O", 0.9549, 0.4534, 0.6784], ["O", 0.2078, 0.3764, 0.8369], ["N", 0.5236, 0.5085, 0.9548], ["N", 0.3361, 0.0147, 0.7259], ["Ti", 0.494, 0.3102, 0.9398], ["O", 0.7126, 0.2032, 0.8719], ["Ti", 0.0039, 0.3314, 0.9373], ["O", 0.4342, 0.3043, 0.7329], ["O", 0.8305, 0.9854, 0.7257], ["Ti", 0.8263, 0.3237, 0.8375], ["O", 0.9135, 0.6645, 0.7763], ["N", 0.1802, 0.3452, 0.9551], ["Ti", 0.3448, 0.4856, 0.9323], ["O", 0.4735, 0.3391, 0.8585], ["O", 0.8592, 0.1666, 0.9564], ["Ti", 0.3247, 0.365, 0.7063], ["Ti", 0.3292, 0.6518, 0.754], ["Ti", 0.1524, 0.982, 0.6993], ["O", 0.9251, 0.9247, 0.7748], ["O", 0.2354, 0.6611, 0.8565], ["N", 0.2853, 0.4985, 0.8917], ["O", 0.2649, 0.224, 0.7921], ["Ti", 0.5946, 0.7633, 0.8163], ["Ti", 0.4677, 0.0004, 0.8213], ["O", 0.0007, 0.8221, 0.723], ["Hf", 0.6981, 0.5794, 0.7661], ["O", 0.9985, 0.4625, 0.9594], ["O", 0.1488, 0.9426, 0.7796], ["Ti", 0.6469, 0.9564, 0.7094], ["O", 0.9884, 0.2688, 0.7325], ["Ti", 0.7968, 0.3918, 0.7045], ["N", 0.2014, 0.5338, 0.7882], ["Ti", 0.4398, 0.2822, 0.7736], ["O", 0.9251, 0.2016, 0.8481], ["Ti", 0.0243, 0.8379, 0.9368], ["O", 0.5332, 0.6908, 0.9107], ["O", 0.6853, 0.039, 0.7579], ["Ti", 0.1174, 0.4594, 0.868], ["Ti", 0.1492, 0.652, 0.8204], ["N", 0.1757, 0.8461, 0.9549], ["Ti", 0.8313, 0.0234, 0.7768], ["O", 0.016, 0.9825, 0.8328], ["Ti", 0.8335, 0.6044, 0.8757], ["O", 0.4493, 0.4672, 0.6792], ["O", 0.847, 0.7066, 0.957], ["Ti", 0.2948, 0.9312, 0.7671], ["O", 0.7039, 0.572, 0.9033], ["O", 0.1439, 0.139, 0.73], ["O", 0.0005, 0.7351, 0.8962], ["O", 0.3233, 0.8355, 0.801], ["Hf", 0.3227, 0.8308, 0.7013], ["O", 0.3675, 0.6572, 0.9587], ["O", 0.4891, 0.181, 0.9093], ["O", 0.3335, 0.1651, 0.6795], ["Ti", 0.0167, 0.9106, 0.8772], ["Ti", 0.7145, 0.0416, 0.8538], ["N", 0.2139, 0.7426, 0.7436], ["Ti", 0.1124, 0.0913, 0.7694], ["O", 0.0102, 0.4942, 0.7359], ["O", 0.6442, 0.3349, 0.9595], ["N", 0.2565, 0.6362, 0.6794], ["O", 0.731, 0.7061, 0.8022], ["O", 0.8546, 0.7462, 0.852], ["Ti", 0.3211, 0.3458, 0.8717], ["N", 0.892, 0.8924, 0.9046], ["O", 0.8715, 0.3406, 0.7881], ["Ti", 0.0025, 0.6687, 0.7412], ["O", 0.0585, 0.7514, 0.8246], ["Ti", 0.1672, 0.1679, 0.9306], ["O", 0.6626, 0.2315, 0.7265], ["N", 0.5142, 0.0088, 0.6833], ["N", 0.1494, 0.3223, 0.6823], ["O", 0.6747, 0.8469, 0.6811], ["Ti", 0.031, 0.3752, 0.7678], ["Hf", 0.4236, 0.717, 0.8762], ["Ti", 0.6697, 0.6697, 0.9348], ["O", 0.7638, 0.9576, 0.8158], ["N", 0.6891, 0.8515, 0.9541], ["Ti", 0.9381, 0.8099, 0.8101], ["O", 0.6405, 0.3751, 0.7772], ["Ti", 0.0623, 0.1768, 0.8322], ["O", 0.8298, 0.1428, 0.6801], ["Ti", 0.3559, 0.5023, 0.8065], ["O", 0.7012, 0.7012, 0.7337], ["N", 0.4521, 0.1047, 0.784], ["Ti", 0.4794, 0.153, 0.7032], ["Ti", 0.9763, 0.1457, 0.7017], ["O", 0.4833, 0.8178, 0.7266], ["O", 0.8076, 0.5329, 0.7271], ["N", 0.0084, 0.1833, 0.7874], ["Ti", 0.5518, 0.2317, 0.8705], ["O", 0.1685, 0.9985, 0.91], ["N", 0.0028, 1.0, 0.6802], ["Ti", 0.499, 0.8274, 0.9401], ["O", 0.4759, 0.6972, 0.7842], ["O", 0.42, 0.0691, 0.8529], ["Hf", 0.6686, 0.2034, 0.7738], ["O", 0.6546, 0.337, 0.6773], ["Ti", 0.3477, 0.9632, 0.9286], ["Ti", 0.8335, 0.0035, 0.9262], ["O", 0.9965, 0.4026, 0.8987], ["N", 0.3916, 0.8441, 0.9073], ["O", 0.0267, 0.0077, 0.9578], ["N", 0.3419, 0.3207, 0.9141], ["N", 0.4764, 0.9727, 0.9573], ["O", 0.3384, 0.1753, 0.9601], ["N", 0.4689, 0.6057, 0.8387], ["Ti", 0.1342, 0.4785, 0.7008], ["N", 0.0094, 0.4793, 0.8358], ["O", 0.7207, 0.9948, 0.8959], ["N", 0.5392, 0.8804, 0.8439]]}, "definitions": "The barrier for holes is the channel's valence edge less the insulator's, and that for electrons is the insulator's conduction edge less the channel's. By our own rule, the glass's valence edge passes over one filled level for every 20 anions, which in oxides usually puts it 0.2 to 0.7 eV under the highest, and with nitrogen can put it further. Its conduction edge passes over up to as many empty levels that are spread over fewer than ten atoms.", "run_times": ["r²SCAN and HSE06 on the channel's crystal (4 atoms): 11 s on 16 vCPUs (Intel Xeon).", "melt, quench and vibrations of the glass with PET-MAD, 6 runs (107 atoms): 2,542 to 2,657 s each on 4 vCPUs (AMD EPYC).", "r²SCAN relaxation of the glass in the DFT code, 5 runs (107 atoms): 123 to 407 s each on 16 vCPUs (AMD EPYC).", "levels of the glass in the DFT code, once with HSE06 and twice with dielectric-dependent PBE0, 5 runs (107 atoms): 309 to 614 s each on 16 vCPUs (AMD EPYC).", "r²SCAN relaxation of the glass in the DFT code, with no result: 246 s on 16 vCPUs (AMD EPYC).", "melt and quench of the insulator on the channel with PET-MAD, 10 runs (288 atoms): 973 to 1,714 s each on 16 vCPUs (AMD EPYC, Intel Xeon).", "r²SCAN relaxation of the stack in the DFT code, 10 runs (378 atoms): 378 to 1,213 s each on 16 vCPUs (AMD EPYC, Intel Xeon)."]}